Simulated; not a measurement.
{"formula": "KSn(C2O4)F", "space_group": "P2_1/c", "property": "surface energy and band edges", "of": {"face": "(1 0 0)", "termination": "Sn, with O at 0.19 Å beneath it as cut"}, "method": {"name": "r²SCAN+rVV10 on a slab, with HSE06 for the band edges that are marked so", "program": "dft", "known_error": "In our tests on ten faces, ionisation energies were on average 0.4 eV off in HSE06 and 0.8 in r²SCAN, and up to 1.1 and 1.7 too low (MgO), and seven faces' affinities 0.3 and 0.4 eV off on average, and up to 0.9 and 1.2; the surface energy is untested."}, "notes": ["Layers, chains or molecules can stay where the learned potential left them, with forces under the limit, so the outer atoms' moves are unsure.", "The cut breaks no bond between nearest neighbours.", "The slab is bare and stoichiometric. A learned potential (PET-OMat) chose its cut and starting positions, from which r²SCAN+rVV10 relaxed it, with its middle held. A reconstruction may have been missed.", "The values leave out spin–orbit coupling.", "The remaining notes are on the crystal's structure and ground state.", "The gap in r²SCAN+rVV10 is typically 20 to 30% too narrow, by our tests."], "structure": {"cell": {"a": 7.683, "b": 9.52, "c": 7.6, "beta": 112.05}, "sites": [["K", "4e", 0.1159, 0.3218, 0.416], ["Sn", "4e", 0.3512, 0.6839, 0.4534], ["C", "4e", 0.256, 0.517, 0.0513], ["C", "4e", 0.2929, 0.502, 0.8649], ["O", "4e", 0.2307, 0.0873, 0.6334], ["O", "4e", 0.2572, 0.6448, 0.1071], ["O", "4e", 0.3248, 0.1139, 0.3125], ["O", "4e", 0.2877, 0.6188, 0.7782], ["F", "4e", 0.0764, 0.627, 0.3664]], "relaxed_in": "r²SCAN+rVV10", "starting_structure": "a measured one from the Crystallography Open Database", "slab": {"atoms": 108, "thickness_A": 21.4, "surface_cell": {"a": 7.6, "b": 9.52, "gamma": 90.0}}}, "values": {"surface_energy_J_per_m2": 0.17, "cleavage_energy_meV_per_A2": 21.2, "ionisation_energy_eV": 5.81, "electron_affinity_eV": 2.99, "ionisation_energy_hse06_eV": 6.16, "electron_affinity_hse06_eV": 2.47, "gap_at_face_eV": 2.82, "tensile_surface_stress_averaged_over_directions_N_per_m": -0.1, "outer_atoms_move_out_from_slab_middle_A": {"Sn": 0.1}}, "ground_state": {"method": "r²SCAN+rVV10", "program": "dft", "energy_above_hull_meV_per_atom": 126, "magnetic_order": "none"}, "notes_on_the_results": {"notes": ["The remaining notes are on the crystal's structure and ground state.", "Its volume ends 7% smaller than in the measured structure from which it began. The calculation leaves out thermal and zero-point expansion."]}, "run_times": {"this_property": ["The learned potential PET-OMat, first guess at the structure, which DFT may not use (36 atoms): 12 s on 4 vCPUs (Intel Xeon).", "The learned potential PET-OMat, screening and relaxations of candidate slabs, 4 runs: from 5.5 min (at most 128 atoms, 1 face) to 13 min (at most 128 atoms, 12 faces) on 16 vCPUs, summing to 37 min.", "r²SCAN+rVV10 relaxation in a fixed cell, 7 runs (cell with vacuum): from 57 s (72 atoms, 6 k-points, 10 steps) to 3.1 min (180 atoms, 4 k-points, 7 steps) on 16 vCPUs (AMD EPYC), summing to 12 min.", "r²SCAN+rVV10 single point, 13 runs: from 10 s (36 atoms, 36 k-points) to 2.2 min (180 atoms, 6 k-points, cell with vacuum) on 16 vCPUs (AMD EPYC), summing to 8.6 min.", "r²SCAN+rVV10 single point with band energies, 4 runs: from 9 s (36 atoms, 20 k-points, bands at 1 k-point) to 5.9 min (180 atoms, 6 k-points, bands at 12 k-points, cell with vacuum) on 16 vCPUs (AMD EPYC), summing to 11 min.", "HSE06 single point with band energies (36 atoms, 20 k-points, bands at 3 k-points): 36 s on 16 vCPUs (AMD EPYC).", "HSE06 single point, 3 runs (cell with vacuum): from 53 s (108 atoms, 1 k-point) to 2.1 min (108 atoms, 2 k-points) on 16 vCPUs (AMD EPYC), summing to 4.8 min.", "Together these used 20 vCPU-hours.", "These runs were for 4 cuts of its faces together."]}}